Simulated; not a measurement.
{"formula": "Ca4P6N12S", "space_group": "I-43m", "property": "second-order optical susceptibility", "method": {"name": "r²SCAN perturbation theory to third order, for the electrons at low frequency with the ions held", "program": "The DFT code, with our own scripts for the figures over directions", "known_error": "In our tests on 17 crystals with gaps over 1.5 eV in r²SCAN, a main entry was typically 15% from the one measured with infrared light and at worst 3 times it, in NaNO₂, and small entries were far rougher."}, "notes": ["The response has local fields but no excitons, and keeps r²SCAN's own gap, which is about 4.7 eV on its k-mesh, though a mesh can miss the band edges.", "d is half of χ⁽²⁾, in Voigt's notation with x, y and z along a, b and c. Symmetry, and Kleinman's at low frequency, gives the entries that aren't listed, and all change sign in the inverted crystal.", "A powder's d is Kurtz and Perry's root mean square over orientations, which ignores phase matching. The largest d is a size, without its sign.", "Miller's ratio is the powder's d over the cube of the mean linear susceptibility.", "A direction in square brackets is a lattice vector's.", "The remaining notes are on the crystal's structure and ground state.", "The gap in r²SCAN is typically 20 to 30% too narrow, by our tests."], "values": {"powder_d_pm_per_V": 1.21, "largest_d_with_pump_and_harmonic_polarised_alike_pm_per_V": 1.65, "light_polarised_for_that_d": "along [111]", "d_pm_per_V": {"d14": 1.43}, "refractive_index": 1.943, "miller_ratio_pm_per_V": 0.056}, "structure": {"cell": {"a": 8.662}, "sites": [["Ca", "8c", 0.1802, 0.1802, 0.1802], ["P", "12d", 0.25, 0.5, 0], ["N", "24g", 0.1503, 0.1503, 0.4497], ["S", "2a", 0, 0, 0]], "relaxed_in": "r²SCAN", "starting_structure": "a guess, made by putting other elements into another crystal's structure, and relaxing or resizing it with learned potentials"}, "ground_state": {"method": "r²SCAN", "program": "dft", "energy_above_hull_meV_per_atom": 1, "magnetic_order": "none"}, "run_times": {"this_property": ["r²SCAN DFPT Raman tensors and χ⁽²⁾ with their ground state (23 atoms, 2×2×2 k-mesh, 3×3×3 k-mesh for the density and further k-points of its own for the field's response): 75 s on 16 vCPUs (Intel Xeon)."]}}